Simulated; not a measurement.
{"step": "Al(iPr-amd)(CH3)* → Al(iPr-amd)* + CH3*", "abbreviations": {"iPr-amd": "N,N'-diisopropylacetamidinate, C8H17N2"}, "face": "η₂-CuAl(001)", "about": "Part of a network of reactions for the thermal atomic layer deposition of CuAl on itself. The slab was cut from the crystal at rev-vdW-DF2's lattice (a = 12.064, b = 4.085, c = 6.914 Å), and is 11.3 Å thick, with its lowest 70% of atoms held and Al and Cu outermost. That cell is monoclinic, with β = 124.9°. In rev-vdW-DF2 it had the lowest surface energy of 43 endings of 6 low-index faces that aren't polar, each in its smallest cell, at chemical potentials midway between those of the film's equilibria with its two neighbouring solids. In rev-vdW-DF2's tests of this slab with Cl, CO and an adatom, a finer k-mesh than the energies' moved an energy of adsorption by up to 0.02 eV (1.6%), a wider cell (where the site was the same) by 0.01 eV (1.1%), and more held layers by 0.05 eV (3.6%), where the percentages are of those energies' mean size. The film is taken to be this form of the crystal, though it may grow in another, or be amorphous.", "method": "Plane-wave PAW DFT in our DFT code. rev-vdW-DF2 made the structures and vibrations, from starts that learned potentials proposed, and r²SCAN+rVV10, optB88-vdW and RPBE are single points on those structures. optB88-vdW is close kin to rev-vdW-DF2, so their agreement shows little, and RPBE has no dispersion, so it binds large fragments too weakly. A star marks what is adsorbed. Each fragment is alone in its cell on a clean face, where a film that grows is crowded and rough. Energies are electronic, with no zero-point energy unless they say so. The slab is Al72Cu66, with its lowest 96 atoms held, in a cell of 1.48 nm² by 30 Å, with a dipole correction. Its k-mesh is 2×2 shifted for structures and 3×3 shifted for energies, which are extrapolated from a Gaussian smearing of 0.2 eV. Each energy had a search for lower electronic states. rev-vdW-DF2's also tested for a magnet, and the other methods have spin only where it found one. Wavenumbers are with the slab held still, so by the reduced mass the stretch of a bond to one of its atoms is too low, by up to about half where that atom is much the lighter. Reactants and products are each at their lowest found, and apart, from runs that aren't among those timed here. Atoms count as bonded within 1.22 times the sum of their covalent radii plus 0.1 Å, and hollows of different stacking aren't told apart.", "search": "The learned potential PET-MAD began 18 scans and 40 guesses with the bonds half made, and refined the lowest, which it also tried at 24 other places. Another learned potential climbed from 32 copies of the lowest tops. A second search began from a low pose of Al(iPr-amd)(CH3)* that DFT had relaxed, and DFT also tried pulling that apart. DFT tried 3 of the lowest paths, and a lower one may exist. Moves between sites and conformers are taken to be faster than the step. One calculator jumped between all these structures, which is the likely cause of any warning on its trajectory's energy.", "known_errors": ["Against 15 barriers of small molecules on Ru, Rh, Ir and NiAl, derived from measurements (three are those of functionals that match molecular beams, one of them RPBE), the mean absolute error was 0.41 eV (46% of the mean size) in rev-vdW-DF2, 0.50 (55%) in r²SCAN+rVV10, 0.35 (39%) in optB88-vdW and 0.16 (18%) in RPBE. On average rev-vdW-DF2 put the 7 from the gas 0.56 eV (77%) too low, the 5 splittings on the surface 0.29 eV (31%) too low and the 3 recombinations 0.28 eV (22%) too high. In rev-vdW-DF2, 29 differences between them of over 0.2 eV (0.87 on average) were 58% off, and 86% had the right sign. So rev-vdW-DF2 missed our pass mark (0.2 eV and 25%, with differences under 50% off and 85% right in sign). RPBE met it. Trends between faces are barely tested. No measured case had a halogen, a precursor or a large ligand, or was on Mo or a silicide.", "In all 26 whole reactions that were checked against tabulated enthalpies (of metal halides, carbonyls and RuO₄), all four methods put the way from the gaseous precursor to the film too far uphill, by a mean 1.6 to 1.9 eV a molecule (47% to 57% of the mean size). Their spread doesn't show this error, and how it's shared among the steps is unknown.", "A random 162 steps were searched again on PET-MAD alone, about three times as hard and from another seed. In rev-vdW-DF2 its top was over 0.1 eV lower (about 14% of a typical barrier) in 24, and that much higher in 11. Only 10 of the lower ones were converged saddles that lead to the products, and those were at most 0.5 eV lower.", "As a test of the program alone, VASP made r²SCAN+rVV10 single points on the same structures for 1099 steps of smaller fragments without spin. Its barriers differed from our DFT code's by a mean 0.004 eV (0.6% of their mean size), and by at most 0.03."], "outcome": "The top is a saddle that was converged on DFT's forces, with a negative curvature along its mode. DFT relaxations from its two sides gave the structures before and after it. Those could stop at 0.05 eV/Å, so either may be a shelf and no true minimum.", "top_above_the_reactants_eV": {"rev-vdW-DF2": 1.17, "r²SCAN+rVV10": 1.2, "optB88-vdW": 1.24, "RPBE": 0.19, "range": "1.05 eV, 111% of their mean size (0.07 eV without RPBE)"}, "reaction_energy_eV": {"rev-vdW-DF2": 0.64, "r²SCAN+rVV10": 0.79, "optB88-vdW": 0.7, "RPBE": 0.12, "range": "0.67 eV, 119% of their mean size (0.15 eV without RPBE)", "signs": "agree"}, "rates": {"about": "By transition-state theory, at kT/h over the highest in free energy of the top and the two sides, with no tunnelling, diffusion or count of equivalent paths. Where two fragments meet, a constant is per site, and is to be multiplied by both coverages. The adsorbate's atoms vibrate harmonically on a rigid slab, with imaginary modes and those under 50 cm⁻¹ raised to that, which understates the entropy of what is loosely bound.", "°C": [200, 300, 400], "forward": {"rev-vdW-DF2_zero_point_change_to_the_top_eV": -0.01, "rev-vdW-DF2_prefactor_over_the_top_at_300_°C_per_s": "4.1e+15", "log10_rate_constant_per_s": {"rev-vdW-DF2": [3.1, 5.4, 7.0], "r²SCAN+rVV10": [2.7, 5.1, 6.7], "optB88-vdW": [2.4, 4.8, 6.4], "RPBE": [13.0, 13.1, 13.1], "range": [10.6, 8.3, 6.7], "range_without_RPBE": [0.7, 0.6, 0.6]}}, "backward": {"rev-vdW-DF2_zero_point_change_to_the_top_eV": 0.0, "rev-vdW-DF2_prefactor_over_the_top_at_300_°C_per_s": "2.0e+13", "log10_rate_constant_per_s": {"rev-vdW-DF2": [7.6, 8.7, 9.4], "r²SCAN+rVV10": [8.9, 9.7, 10.2], "optB88-vdW": [7.5, 8.5, 9.2], "RPBE": [11.9, 11.7, 11.6], "range": [4.4, 3.2, 2.4], "range_without_RPBE": [1.4, 1.2, 1.0]}}}, "in_rev-vdW-DF2": {"apart": {"Al(iPr-amd)(CH3)*": "Al to 2 Al and 1 Cu; C to 1 Al; N to 1 Al (×2)", "Al(iPr-amd)*": "Al to 3 Al and 2 Cu; N to 1 Al", "CH3*": "C to 1 Al"}, "along_the_path": {"before": {"eV_against_the_top_on_the_structures_mesh": -0.17, "parting_Al1–C2_Å": 2.13, "bonded": "Al to 1 Al and 1 Cu; C to 1 Al"}, "top": {"eV_against_the_top_on_the_structures_mesh": 0.0, "parting_Al1–C2_Å": 2.93, "bonded": "Al to 1 Al and 1 Cu; C to 1 Al"}, "after": {"eV_against_the_top_on_the_structures_mesh": -0.23, "parting_Al1–C2_Å": 4.13, "bonded": "Al to 1 Al and 1 Cu; C to 1 Al"}}, "at_the_top": {"bonds_to_the_slab_Å": {"Al1–Cu(s)": [2.25], "Al1–Al(s)": [3.07], "C2–Al(s)": [2.03]}, "own_bonds_Å": {"Al1–C10": 2.35, "C6–C10": 1.5, "Al1–N11": 1.92, "C10–N11": 1.34, "N11–C12": 1.46, "C12–C14": 1.53, "C12–C18": 1.53, "Al1–N22": 1.92, "C10–N22": 1.34, "N22–C23": 1.46, "C23–C25": 1.53, "C23–C29": 1.53}, "bader_charge_e": 0.19, "bader_charges_e": {"Al1": 1.84, "C2": -0.71, "C6": 0.02, "C10": 0.97, "N11": -1.37, "C12": 0.39, "C14": 0.03, "C18": 0.01, "N22": -1.37, "C23": 0.38, "C25": 0.02, "C29": 0.02}, "work_function_eV": {"clean": 4.1, "with_it": 2.89}, "d_band_centre_of_the_bonded_atoms_when_clean_eV": -3.42, "largest_move_of_a_slab_atom_Å": 0.37, "wavenumbers_cm-1": "46i 27 35 41 50 64 64 82 92 100 111 114 139 159 174 185 209 230 235 239 266 278 288 374 400 413 431 439 469 509 547 564 574 627 667 789 823 863 898 900 908 923 924 1003 1010 1072 1105 1115 1122 1148 1155 1157 1240 1293 1305 1324 1341 1347 1349 1350 1368 1370 1376 1400 1407 1423 1428 1429 1431 1441 1443 1446 1449 1451 1458 1492 2870 2889 2905 2924 2928 2939 2943 2946 2960 2987 2991 2997 3005 3007 3008 3011 3014 3015 3021 3091", "structure_Å": "Al1 0.00 0.00 2.12; C2 -2.75 1.00 2.28; H3 -3.64 1.66 2.41; H4 -2.02 1.36 3.03; H5 -3.06 -0.02 2.55; C6 0.98 0.30 5.82; H7 0.12 0.10 6.47; H8 1.41 1.27 6.08; H9 1.73 -0.48 6.03; C10 0.57 0.23 4.38; N11 -0.11 -0.80 3.86; C12 -0.42 -2.07 4.52; H13 -0.44 -1.90 5.61; C14 -1.80 -2.54 4.08; H15 -2.06 -3.50 4.56; H16 -1.82 -2.71 2.98; H17 -2.58 -1.80 4.32; C18 0.66 -3.11 4.21; H19 1.66 -2.77 4.51; H20 0.44 -4.06 4.72; H21 0.69 -3.31 3.12; N22 0.80 1.15 3.43; C23 1.48 2.44 3.51; H24 1.48 2.80 2.46; C25 2.94 2.34 3.94; H26 3.45 3.30 3.76; H27 3.47 1.58 3.35; H28 3.06 2.10 5.01; C29 0.68 3.47 4.32; H30 -0.35 3.56 3.93; H31 1.16 4.46 4.23; H32 0.63 3.21 5.38; Cu(s) -0.07 -0.26 -0.11; Al(s) -2.20 1.20 0.34"}}, "notes": ["Whatever has over nine atoms other than H is in a wider cell than the rest. Each energy is taken against its own cell's clean slab."], "run_times": ["a search for a fragment's poses with the learned potential PET-MAD (170 atoms): 1,893 s on 16 vCPUs (AMD EPYC).", "a search for a step's saddles with the learned potential PET-MAD, 2 runs (170 atoms): 2,987 to 3,058 s each on 16 vCPUs (AMD EPYC).", "rev-vdW-DF2 search for a saddle and its ends in our DFT code, with the learned potential PET-MAD choosing the steps, 3 runs (170 atoms): 1,652 to 2,548 s each on 16 vCPUs (AMD EPYC, Intel Xeon).", "rev-vdW-DF2 relaxation of a slab in our DFT code (138 atoms): 83 s on 16 vCPUs (AMD EPYC).", "rev-vdW-DF2 single point on a slab in our DFT code, with a search for lower electronic states, 2 runs (138 atoms): 58 to 892 s each on 16 vCPUs (AMD EPYC, Intel Xeon).", "r²SCAN+rVV10 single point on a slab in our DFT code, with a search for lower electronic states, 2 runs (138 to 170 atoms): 311 to 391 s each on 16 vCPUs (AMD EPYC).", "optB88-vdW single point on a slab in our DFT code, with a search for lower electronic states, 2 runs (138 to 170 atoms): 157 to 238 s each on 16 vCPUs (AMD EPYC, Intel Xeon).", "RPBE single point on a slab in our DFT code, with a search for lower electronic states, 2 runs (138 to 170 atoms): 133 to 166 s each on 16 vCPUs (Intel Xeon).", "searches for saddles and their ends with a learned potential, and not DFT (170 atoms): 23 s on one shared H100.", "a run of our DFT code that needed more memory (170 atoms): 893 s on 16 vCPUs (Intel Xeon).", "rev-vdW-DF2 single point on a slab in our DFT code, with a search for lower electronic states (170 atoms): 434 s on 32 vCPUs (Intel Xeon).", "rev-vdW-DF2 force constants of an adsorbate by finite differences in our DFT code, 6 runs (170 atoms): 844 to 2,975 s each on 16 vCPUs (AMD EPYC, Intel Xeon)."]}